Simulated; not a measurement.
{"formula": "Sr2Pt3AuSb4", "space_group": "P-4m2", "property": "optical response and colour of a metal", "method": {"name": "r²SCAN", "program": "dft", "known_error": "In our tests on 21 metals, its reflectance near 633 nm missed the measured one by 4 percentage points in the median, but by 19 to 28 in copper, TiN and AuAl₂, and in an earlier test by 38 in VN."}, "notes": ["The spectrum is that of independent particles, without local fields or spin–orbit coupling. The free electrons' damping isn't calculated, but taken as 0.1 eV. The transitions between bands are smeared by 0.1 eV, and their lifetimes, which would smooth peaks and dips, are left out.", "A reflectance is a flat surface's at normal incidence, and the colour is that of its mirror reflection in daylight. They and ε are means over polarisations. The film is free-standing and has that mean ε, and the sunlight is AM1.5G. The sphere is far smaller than the wavelength, and a value for a range is a mean over photon energy.", "The lowest plasmon is taken as the first energy at which ε₁ rises through zero with an ε₂ under 2, or under 5 if that zero is sharp. The strongest peak of energy loss can lie far higher. Over 8 eV ε₁ often grazes zero, so the plasmon can be many eV wide, and another zero could have counted. Its energy hasn't been tested against measurement."], "values": {"unscreened_plasma_energy_of_free_electrons_eV": 4.14, "least_unscreened_plasma_energy_over_polarisations_eV": 3.28, "polarisation_of_plasmon_and_onset": "across c", "lowest_plasmon_eV": 13.58, "interband_onset_eV": null, "reflectance_percent": {"450 nm": 41, "550 nm": 45, "633 nm": 49, "650 nm": 51}, "permittivity_at_633_nm": {"ε1": -2.2, "ε2": 11}, "interband_ε2": {"0.5 eV": 48, "0.75 eV": 37, "1 eV": 31, "1.25 eV": 22, "1.5 eV": 18, "2 eV": 11, "3 eV": 9.3, "5 eV": 7.5}, "plasmonic_quality_−ε1/ε2_at_633_nm": 0.2, "colour_CIELAB": {"L*": 73, "a*": 2, "b*": 4, "C*": 5}, "sunlight_absorbed_by_an_opaque_piece_percent": 43, "daylight_through_a_10_nm_film_percent": 37, "width_of_hyperbolic_range_eV": 0.0, "absorption_of_a_small_sphere_in_water_um2_per_um3": {"400 to 700 nm": 22, "700 to 1350 nm": 7.0}, "mean_interband_ε2_from_800_to_2500_nm": 30}, "structure": {"cell": {"a": 4.716, "c": 10.734}, "sites": [["Sr", "2g", 0, 0.5, 0.2417], ["Pt", "1a", 0, 0, 0], ["Pt", "2g", 0, 0.5, 0.621], ["Au", "1b", 0.5, 0.5, 0], ["Sb", "1c", 0.5, 0.5, 0.5], ["Sb", "1d", 0, 0, 0.5], ["Sb", "2g", 0, 0.5, 0.8662]], "relaxed_in": "r²SCAN", "starting_structure": "a calculated one from the Alexandria database"}, "ground_state": {"method": "r²SCAN", "program": "dft", "energy_above_hull_meV_per_atom": 37, "magnetic_order": "none"}, "notes_on_the_results": {"notes": ["The free electrons' plasma energy is 4.14 eV (4.5 across c and 3.3 along c). The plasmon is given for light polarised across c, where the crystal conducts best. That polarisation's ε₁ first rises through zero at 3.36 eV, but with an ε₂ of 6.9 that is too damped to count as a plasmon. The lowest zero that is sharp, or has little loss, is the plasmon at 13.58 eV.", "For light polarised across c, the ε₂ of the transitions between bands is already over 1 at 0.3 eV, the lowest energy that is looked at, so no onset is given. A clear window, in which it stays under 1 just above the plasmon, is looked for only where the plasmon lies under 5 eV.", "The absorption of a small sphere of it in water has no strong, clear peak between 0.5 and 5 eV, but rises to 56 μm² per μm³ by 5 eV. The sphere's plasmon needs ε₁ near −3.5 and a small ε₂.", "From 2.26 eV to 3.36 eV, ε₁ is negative for one polarisation and positive for another, and that is the widest of several such stretches. But to count as hyperbolic it has to be larger in size than ε₂ in both, and no such range is 0.05 eV wide. Within that stretch it comes nearest at 2.64 eV, where ε is −2.3 + 11i across c and 3.9 + 6.7i along c."]}, "run_times": {"this_property": ["r²SCAN single point with independent-particle optics (10 atoms, 256 k-points, 128-point k-mesh for the optics, 170 bands, k·p interpolation between the k-points): 2.4 min on 4 vCPUs (AMD EPYC)."]}}